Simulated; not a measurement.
{"formula": "Sr2AgGe2Si", "space_group": "Fmmm", "property": "optical response and colour of a metal", "method": {"name": "r²SCAN", "program": "dft", "known_error": "In our tests on 21 metals, its reflectance near 633 nm missed the measured one by 4 percentage points in the median, but by 19 to 28 in copper, TiN and AuAl₂, and in an earlier test by 38 in VN."}, "notes": ["The spectrum is that of independent particles, without local fields or spin–orbit coupling. The free electrons' damping isn't calculated, but taken as 0.1 eV. The transitions between bands are smeared by 0.1 eV, and their lifetimes, which would smooth peaks and dips, are left out.", "A reflectance is a flat surface's at normal incidence, and the colour is that of its mirror reflection in daylight. They and ε are means over polarisations. The film is free-standing and has that mean ε, and the sunlight is AM1.5G. The sphere is far smaller than the wavelength, and a value for a range is a mean over photon energy.", "The lowest plasmon is taken as the first energy at which ε₁ rises through zero with an ε₂ under 2, or under 5 if that zero is sharp. The strongest peak of energy loss can lie far higher. Over 8 eV ε₁ often grazes zero, so the plasmon can be many eV wide, and another zero could have counted. Its energy hasn't been tested against measurement."], "values": {"unscreened_plasma_energy_of_free_electrons_eV": 1.62, "least_unscreened_plasma_energy_over_polarisations_eV": 1.25, "polarisation_of_plasmon_and_onset": "along a", "lowest_plasmon_eV": 12.49, "interband_onset_eV": null, "reflectance_percent": {"450 nm": 47, "550 nm": 43, "633 nm": 40, "650 nm": 39}, "permittivity_at_633_nm": {"ε1": 13, "ε2": 15}, "interband_ε2": {"0.5 eV": 12, "0.75 eV": 18, "1 eV": 16, "1.25 eV": 11, "1.5 eV": 9.9, "2 eV": 16, "3 eV": 12, "5 eV": 7.6}, "colour_CIELAB": {"L*": 72, "a*": -2, "b*": -3, "C*": 4}, "sunlight_absorbed_by_an_opaque_piece_percent": 58, "daylight_through_a_10_nm_film_percent": 25, "width_of_hyperbolic_range_eV": 0.0, "absorption_of_a_small_sphere_in_water_um2_per_um3": {"400 to 700 nm": 11, "700 to 1350 nm": 5.7}, "mean_interband_ε2_from_800_to_2500_nm": 14}, "structure": {"cell": {"a": 8.608, "b": 9.27, "c": 14.909}, "sites": [["Sr", "8f", 0.25, 0.25, 0.25], ["Sr", "8h", 0, 0.2482, 0], ["Ag", "8i", 0, 0, 0.329], ["Ge", "16n", 0.2443, 0, 0.0829], ["Si", "8i", 0, 0, 0.1627]], "relaxed_in": "r²SCAN", "starting_structure": "a calculated one from the Open Quantum Materials Database"}, "ground_state": {"method": "r²SCAN", "program": "dft", "energy_above_hull_meV_per_atom": 3, "magnetic_order": "none"}, "notes_on_the_results": {"notes": ["The free electrons' plasma energy is 1.62 eV (1.9 along a, 1.3 along b and 1.7 along c). The plasmon is given for light polarised along a, where the crystal conducts best. That polarisation's ε₁ first rises through zero at 0.36 eV, but with an ε₂ of 11 that is too damped to count as a plasmon. The lowest zero that is sharp, or has little loss, is the plasmon at 12.49 eV.", "Up to 8 eV, the mean ε₂ of the transitions between bands has local peaks of 21 at 0.8 eV and 17 at 2.3 eV. For light polarised along a, the ε₂ of the transitions between bands is already over 1 at 0.3 eV, the lowest energy that is looked at, so no onset is given. A clear window, in which it stays under 1 just above the plasmon, is looked for only where the plasmon lies under 5 eV.", "At 633 nm, by axis, ε is 16 + 21i along a, 5.1 + 3.7i along b and 18 + 20i along c. Depending on the polarisation, it reflects 49% along a, 21% along b and 50% along c, a contrast of 29 points.", "The absorption of a small sphere of it in water has no strong, clear peak between 0.5 and 5 eV, but rises to 63 μm² per μm³ by 5 eV. The sphere's plasmon needs ε₁ near −3.5 and a small ε₂.", "From 3.27 eV to 5.14 eV, ε₁ is negative for one polarisation and positive for another, and that is the widest of several such stretches. But to count as hyperbolic it has to be larger in size than ε₂ in both, and no such range is 0.05 eV wide. Within that stretch it comes nearest at 3.92 eV, where ε is −3.9 + 10i along a, 4.4 + 7.9i along b and −2.9 + 11i along c."]}, "run_times": {"this_property": ["r²SCAN single point with independent-particle optics (12 atoms, 200 k-points, 100-point k-mesh for the optics, 175 bands, k·p interpolation between the k-points): 2.4 min on 4 vCPUs (AMD EPYC)."]}}